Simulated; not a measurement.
{"formula": "Zr2Ru5B2P", "space_group": "P4/mbm", "property": "optical response and colour of a metal", "method": {"name": "r²SCAN", "program": "dft", "known_error": "In our tests on 21 metals, its reflectance near 633 nm missed the measured one by 4 percentage points in the median, but by 19 to 28 in copper, TiN and AuAl₂, and in an earlier test by 38 in VN."}, "notes": ["The spectrum is that of independent particles, without local fields or spin–orbit coupling. The free electrons' damping isn't calculated, but taken as 0.1 eV. The transitions between bands are smeared by 0.1 eV, and their lifetimes, which would smooth peaks and dips, are left out.", "A reflectance is a flat surface's at normal incidence, and the colour is that of its mirror reflection in daylight. They and ε are means over polarisations. The film is free-standing and has that mean ε, and the sunlight is AM1.5G. The sphere is far smaller than the wavelength, and a value for a range is a mean over photon energy.", "The lowest plasmon is taken as the first energy at which ε₁ rises through zero with an ε₂ under 2, or under 5 if that zero is sharp. The strongest peak of energy loss can lie far higher. Over 8 eV ε₁ often grazes zero, so the plasmon can be many eV wide, and another zero could have counted. Its energy hasn't been tested against measurement."], "values": {"unscreened_plasma_energy_of_free_electrons_eV": 3.04, "least_unscreened_plasma_energy_over_polarisations_eV": 2.0, "polarisation_of_plasmon_and_onset": "along c", "lowest_plasmon_eV": 22.77, "interband_onset_eV": null, "reflectance_percent": {"450 nm": 50, "550 nm": 52, "633 nm": 52, "650 nm": 52}, "permittivity_at_633_nm": {"ε1": 19, "ε2": 25}, "interband_ε2": {"0.5 eV": 18, "0.75 eV": 12, "1 eV": 14, "1.25 eV": 12, "1.5 eV": 17, "2 eV": 25, "3 eV": 23, "5 eV": 14}, "colour_CIELAB": {"L*": 77, "a*": -1, "b*": 1, "C*": 2}, "sunlight_absorbed_by_an_opaque_piece_percent": 49, "daylight_through_a_10_nm_film_percent": 17, "width_of_hyperbolic_range_eV": 0.0, "absorption_of_a_small_sphere_in_water_um2_per_um3": {"400 to 700 nm": 7.5, "700 to 1350 nm": 2.9}, "mean_interband_ε2_from_800_to_2500_nm": 14}, "structure": {"cell": {"a": 9.259, "c": 3.021}, "sites": [["Zr", "4g", 0.1753, 0.6753, 0], ["Ru", "2c", 0, 0.5, 0.5], ["Ru", "8j", 0.0679, 0.2091, 0.5], ["B", "4g", 0.3762, 0.8762, 0], ["P", "2a", 0, 0, 0]], "relaxed_in": "r²SCAN", "starting_structure": "a guess, made by putting other elements into another crystal's structure, and relaxing or resizing it with learned potentials"}, "ground_state": {"method": "r²SCAN", "program": "dft", "energy_above_hull_meV_per_atom": 0, "magnetic_order": "none"}, "notes_on_the_results": {"notes": ["The free electrons' plasma energy is 3.04 eV (2.0 across c and 4.4 along c). The plasmon is given for light polarised along c, where the crystal conducts best. That polarisation's ε₁ first rises through zero at 0.88 eV, but with an ε₂ of 9.2 that is too damped to count as a plasmon. The lowest zero that is sharp, or has little loss, is the plasmon at 22.77 eV.", "Up to 8 eV, the mean ε₂ of the transitions between bands has a local peak of 25 at 2.0 eV. For light polarised along c, the ε₂ of the transitions between bands is already over 1 at 0.3 eV, the lowest energy that is looked at, so no onset is given. A clear window, in which it stays under 1 just above the plasmon, is looked for only where the plasmon lies under 5 eV.", "At 633 nm, depending on the polarisation, it reflects 55% across c and 46% along c, a contrast of 9 points.", "Between 0.5 and 5 eV, a small sphere of it in water absorbs with its most prominent peak at 0.84 eV, where its cross-section for each volume is 4.6 μm² per μm³ and ε is −2.8 + 9.2i for the polarisation that absorbs most. By 5 eV that cross-section has risen further, to 37. The sphere's plasmon needs ε₁ near −3.5 and a small ε₂.", "From 0.48 eV to 0.88 eV, ε₁ is negative for one polarisation and positive for another, and that is the widest of several such stretches. But to count as hyperbolic it has to be larger in size than ε₂ in both, and no such range is 0.05 eV wide. Within that stretch it comes nearest at 0.77 eV, where ε is 15 + 17i across c and −8.5 + 9.3i along c."]}, "run_times": {"this_property": ["r²SCAN single point with independent-particle optics (20 atoms, 224 k-points, 112-point k-mesh for the optics, 270 bands, k·p interpolation between the k-points): 3.8 min on 4 vCPUs (AMD EPYC)."]}}